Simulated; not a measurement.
{"series": "added X (11.4 per nm², or 3/4 for each (1×1) cell of the unreconstructed face), on bare Pd(111)", "what_changes": "the halogen X", "about": "These values are gathered from the members' own records, and the series may have further members that aren't given here. A pair of members is compared in the methods that have both. The methods disagree on it if two put it in opposite orders, each by more than any stated margin, and it's otherwise too close to tell if one is within that margin. Signs are counted likewise. A percentage is null where the mean size is within the margin. Agreement between methods doesn't show that they're right.", "quantities": [{"quantity": "the mean energy of 1/2 X₂(g) → X(surface), in eV", "methods_and_checks": ["r²SCAN+rVV10, on the lowest structures that a search on learned potentials and DFT's relaxations found. A mean or a change counts from the starting surface. RPBE and rev-vdW-DF2 are single points on the r²SCAN+rVV10 structures and lattice, and of those only rev-vdW-DF2 has dispersion. The cell keeps the untreated lattice, so a modified layer can be strained. Energies have no zero-point, thermal or spin–orbit terms, and none is a barrier. Against measurements, r²SCAN+rVV10 overbound atoms on metals by a mean 12% of their bonds (28% for halogens), where RPBE erred by 5%, and its shifts of levels were off by 38%. Both missed our marks."], "members": [{"member": "F", "note": "Back bonds broken in the cell: 12. Added atoms that lie beneath a neighbour: 0. Atoms other than H, N, O, S and halogens that lie over 1.2 Å from the starting places that they best match: 2 Pd (up to 2.1 Å; 2 lifted by over 1.5 Å, and at most 1.9). Its own record lists a doubt.", "r²SCAN+rVV10": -2.28, "RPBE": -1.67, "rev-vdW-DF2": -1.97}, {"member": "Cl", "note": "Back bonds broken in the cell: 16. Added atoms that lie beneath a neighbour: 4. Atoms other than H, N, O, S and halogens that lie over 1.2 Å from the starting places that they best match: 2 Pd (up to 3.2 Å; 2 lifted by over 1.5 Å, and at most 3.1). Its own record lists a doubt.", "r²SCAN+rVV10": -1.46, "RPBE": -0.8, "rev-vdW-DF2": -1.25}, {"member": "Br", "note": "Back bonds broken in the cell: 16. Added atoms that lie beneath a neighbour: 4. Atoms other than H, N, O, S and halogens that lie over 1.2 Å from the starting places that they best match: 2 Pd (up to 4.7 Å; 2 lifted by over 1.5 Å, and at most 3.5). Its own record lists a doubt.", "r²SCAN+rVV10": -1.34, "RPBE": -0.63, "rev-vdW-DF2": -1.14}, {"member": "I", "note": "Back bonds broken in the cell: 16. Added atoms that lie beneath a neighbour: 4. Atoms other than H, N, O, S and halogens that lie over 1.2 Å from the starting places that they best match: 2 Pd (up to 5.1 Å; 2 lifted by over 1.5 Å, and at most 3.9). Its own record lists a doubt.", "r²SCAN+rVV10": -1.26, "RPBE": -0.51, "rev-vdW-DF2": -1.12}], "agreement": {"margin": 0.03, "all methods": {"on_each_member's_sign": {"agree": 4, "disagree": 0}, "on_each_pair's_order": {"agree": 5, "disagree": 0, "too_close_to_tell": 1}}, "RPBE against r²SCAN+rVV10": {"on_each_member's_sign": {"agree": 4, "disagree": 0}, "on_each_pair's_order": {"agree": 6, "disagree": 0}, "mean_difference": 0.682, "mean_absolute_difference_as_percent_of_the_mean_size": 43.1, "mean_absolute_difference_in_changes_between_members_as_percent_of_their_mean_size": 14.8}, "rev-vdW-DF2 against r²SCAN+rVV10": {"on_each_member's_sign": {"agree": 4, "disagree": 0}, "on_each_pair's_order": {"agree": 5, "disagree": 0, "too_close_to_tell": 1}, "mean_difference": 0.215, "mean_absolute_difference_as_percent_of_the_mean_size": 13.6, "mean_absolute_difference_in_changes_between_members_as_percent_of_their_mean_size": 16.4}}}, {"quantity": "the change of the work function, in eV", "methods_and_checks": ["r²SCAN+rVV10, on the lowest structures that a search on learned potentials and DFT's relaxations found. A mean or a change counts from the starting surface. RPBE and rev-vdW-DF2 are single points on the r²SCAN+rVV10 structures and lattice, and of those only rev-vdW-DF2 has dispersion. The cell keeps the untreated lattice, so a modified layer can be strained. Energies have no zero-point, thermal or spin–orbit terms, and none is a barrier. Against measurements, r²SCAN+rVV10 overbound atoms on metals by a mean 12% of their bonds (28% for halogens), where RPBE erred by 5%, and its shifts of levels were off by 38%. Both missed our marks. A rebuilt layer's shift of levels depends on the structure that its search ended in, which all the methods share. In 76 such layers a second search moved it by a mean 22% (0.24 eV) in r²SCAN+rVV10, and by up to 2 eV, with a change of sign. It moved 78 plain overlayers' shifts by a mean 4%, and seven of those by 0.05 to 0.5 eV."], "members": [{"member": "F", "note": "Its own record lists a doubt.", "r²SCAN+rVV10": 1.45, "RPBE": 1.36, "rev-vdW-DF2": 1.28}, {"member": "Cl", "note": "Its own record lists a doubt.", "r²SCAN+rVV10": 0.78, "RPBE": 0.68, "rev-vdW-DF2": 0.5}, {"member": "Br", "note": "Its own record lists a doubt.", "r²SCAN+rVV10": 0.44, "RPBE": 0.34, "rev-vdW-DF2": 0.16}, {"member": "I", "note": "Its own record lists a doubt.", "r²SCAN+rVV10": 0.06, "RPBE": 0.01, "rev-vdW-DF2": -0.2}], "agreement": {"margin": 0.03, "all methods": {"on_each_member's_sign": {"agree": 3, "disagree": 1}, "on_each_pair's_order": {"agree": 6, "disagree": 0}}, "RPBE against r²SCAN+rVV10": {"on_each_member's_sign": {"agree": 3, "disagree": 0, "too_close_to_tell": 1}, "on_each_pair's_order": {"agree": 6, "disagree": 0}, "mean_difference": -0.085, "mean_absolute_difference_as_percent_of_the_mean_size": 12.5, "mean_absolute_difference_in_changes_between_members_as_percent_of_their_mean_size": 3.5}, "rev-vdW-DF2 against r²SCAN+rVV10": {"on_each_member's_sign": {"agree": 3, "disagree": 1}, "on_each_pair's_order": {"agree": 6, "disagree": 0}, "mean_difference": -0.247, "mean_absolute_difference_as_percent_of_the_mean_size": 36.3, "mean_absolute_difference_in_changes_between_members_as_percent_of_their_mean_size": 7.8}}}, {"quantity": "the energy to take off Pd(g), in eV", "methods_and_checks": ["r²SCAN+rVV10. Each value is one local removal from the lowest structure that a search found, with ligands from within 5 Å. What stays behind was only relaxed, so a value is an upper bound, and can jump by several eV between members with the atom that was within reach and how well its hole heals. All the methods share those structures, so their agreement doesn't make such a jump a trend in etching. None has been checked against a measurement. RPBE and rev-vdW-DF2 are single points on the r²SCAN+rVV10 structures and lattice, and of those only rev-vdW-DF2 has dispersion. The cell keeps the untreated lattice, so a modified layer can be strained. Energies have no zero-point, thermal or spin–orbit terms, and none is a barrier."], "members": [{"member": "F", "note": "Bonds cut: 7 Pd–Pd and 1 Pd–F. Its own record lists a doubt.", "r²SCAN+rVV10": 4.8, "RPBE": 2.91, "rev-vdW-DF2": 4.16}, {"member": "Cl", "note": "Bonds cut: 7 Pd–Pd and 2 Pd–Cl. Its own record lists a doubt.", "r²SCAN+rVV10": 4.71, "RPBE": 2.96, "rev-vdW-DF2": 4.22}, {"member": "Br", "note": "Bonds cut: 8 Pd–Pd and 1 Pd–Br. Its own record lists a doubt.", "r²SCAN+rVV10": 4.63, "RPBE": 3.08, "rev-vdW-DF2": 4.14}, {"member": "I", "note": "Bonds cut: 8 Pd–Pd and 2 Pd–I. Its own record lists a doubt.", "r²SCAN+rVV10": 4.55, "RPBE": 3.01, "rev-vdW-DF2": 4.11}], "agreement": {"margin": 0.03, "all methods": {"on_each_member's_sign": {"agree": 4, "disagree": 0}, "on_each_pair's_order": {"agree": 0, "disagree": 5, "too_close_to_tell": 1}}, "RPBE against r²SCAN+rVV10": {"on_each_member's_sign": {"agree": 4, "disagree": 0}, "on_each_pair's_order": {"agree": 1, "disagree": 5}, "mean_difference": -1.68, "mean_absolute_difference_as_percent_of_the_mean_size": 36.0, "mean_absolute_difference_in_changes_between_members_as_percent_of_their_mean_size": 150.6}, "rev-vdW-DF2 against r²SCAN+rVV10": {"on_each_member's_sign": {"agree": 4, "disagree": 0}, "on_each_pair's_order": {"agree": 3, "disagree": 1, "too_close_to_tell": 2}, "mean_difference": -0.515, "mean_absolute_difference_as_percent_of_the_mean_size": 11.0, "mean_absolute_difference_in_changes_between_members_as_percent_of_their_mean_size": 72.3}}}, {"quantity": "the energy to take off PdX₂(g), in eV", "methods_and_checks": ["r²SCAN+rVV10. Each value is one local removal from the lowest structure that a search found, with ligands from within 5 Å. What stays behind was only relaxed, so a value is an upper bound, and can jump by several eV between members with the atom that was within reach and how well its hole heals. All the methods share those structures, so their agreement doesn't make such a jump a trend in etching. None has been checked against a measurement. RPBE and rev-vdW-DF2 are single points on the r²SCAN+rVV10 structures and lattice, and of those only rev-vdW-DF2 has dispersion. The cell keeps the untreated lattice, so a modified layer can be strained. Energies have no zero-point, thermal or spin–orbit terms, and none is a barrier."], "members": [{"member": "F", "note": "Bonds cut: 2 Pd–Pd and 4 Pd–F. It had 2 of its 2 ligands already. Its own record lists a doubt.", "r²SCAN+rVV10": 3.68, "RPBE": 1.54, "rev-vdW-DF2": 2.91}, {"member": "Cl", "note": "Bonds cut: 1 Pd–Pd and 4 Pd–Cl. It had 2 of its 2 ligands already. Its own record lists a doubt.", "r²SCAN+rVV10": 2.92, "RPBE": 1.45, "rev-vdW-DF2": 2.72}, {"member": "Br", "note": "Bonds cut: 1 Pd–Pd and 4 Pd–Br. It had 2 of its 2 ligands already. Its own record lists a doubt.", "r²SCAN+rVV10": 2.86, "RPBE": 1.34, "rev-vdW-DF2": 2.6}, {"member": "I", "note": "Bonds cut: 1 Pd–Pd and 4 Pd–I. It had 2 of its 2 ligands already. Its own record lists a doubt.", "r²SCAN+rVV10": 3.07, "RPBE": 0.95, "rev-vdW-DF2": 2.72}], "agreement": {"margin": 0.03, "all methods": {"on_each_member's_sign": {"agree": 4, "disagree": 0}, "on_each_pair's_order": {"agree": 4, "disagree": 2}}, "RPBE against r²SCAN+rVV10": {"on_each_member's_sign": {"agree": 4, "disagree": 0}, "on_each_pair's_order": {"agree": 4, "disagree": 2}, "mean_difference": -1.81, "mean_absolute_difference_as_percent_of_the_mean_size": 57.9, "mean_absolute_difference_in_changes_between_members_as_percent_of_their_mean_size": 100.0}, "rev-vdW-DF2 against r²SCAN+rVV10": {"on_each_member's_sign": {"agree": 4, "disagree": 0}, "on_each_pair's_order": {"agree": 5, "disagree": 0, "too_close_to_tell": 1}, "mean_difference": -0.395, "mean_absolute_difference_as_percent_of_the_mean_size": 12.6, "mean_absolute_difference_in_changes_between_members_as_percent_of_their_mean_size": 69.0}}}]}